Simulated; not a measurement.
{"formula": "In4As3Se", "space_group": "I-42m", "property": "dilute substitutional solute", "of": {"solute": "Mg"}, "method": {"name": "r²SCAN+rVV10 supercell, relaxed in a fixed cell and corrected for its strain", "program": "dft", "known_error": "In pure non-magnetic metals, plain r²SCAN missed 22 measured heats of solution by 0.13 eV on average and up to 0.5, 32 changes of volume by 0.6 Å³ and up to 3.8, with transition metals' the worst, and 18 bindings with a vacancy by 0.07 eV and up to 0.2, and all three heats at saturation were 0.3 to 0.7 eV too high; no compound was checked."}, "notes": ["One atom of Mg took the place of one of In or Se or As in a supercell of 48 atoms that repeats every 11.6 Å, and the atoms were relaxed in the fixed cell. Each of four unlike sites was calculated.", "An element's sites are numbered in the order in which the structure lists them."], "values": {"replaces": "In", "heat_of_solution_from_its_element_eV": -2.23, "chemical_potential_of_the_replaced_atom_for_that_heat_from_its_element_eV": -0.58, "heat_of_solution_at_saturation_eV": -0.01, "change_of_volume_Å3_per_solute_atom": -13.2}, "structure": {"cell": {"a": 6.181, "c": 12.36}, "sites": [["In", "8i", 0.2431, 0.2431, 0.1281], ["As", "2a", 0, 0, 0], ["As", "4d", 0, 0.5, 0.25], ["Se", "2b", 0, 0, 0.5]], "relaxed_in": "r²SCAN+rVV10", "starting_structure": "a calculated one from the Materials Project"}, "ground_state": {"method": "r²SCAN+rVV10", "program": "dft", "energy_above_hull_meV_per_atom": 104, "magnetic_order": "none"}, "notes_on_the_results": {"notes": ["Its heat of solution on In is −2.23 eV, counted from hcp Mg (space group P6_3/mmc), so dissolving it gives off heat. By these energies the host lies above a mixture of other phases, and so can't grow in equilibrium. The conditions that those would set stand in for its growth, and of them the one that favours the solute most is taken, with a chemical potential, counted from the element at 0 K, of −0.58 eV for In, in equilibrium with solid InSe from the Materials Project and solid In₂Se₃ from the Materials Project. The heat would be −0.40 eV on Se, −0.24 eV on As1 and −0.18 eV on As2, in the growth that favours each. So those differences needn't be site preferences. The Mg prefers the site of In to that of Se by 2.40 eV where the host is grown poorest in In, and the site of In to that of Se by 1.24 eV where it is poorest in Se or As. At saturation the heat on In is −0.01 eV, with chemical potentials, counted from the elements at 0 K, of −1.64 eV for Mg and 0.00 eV for In, in equilibrium with solid InSe from the Materials Project and solid MgSe from the Materials Project. With little or no cost even then, it may dissolve far beyond the dilute limit, or form a compound that isn't listed. The host lies 104 meV per atom above its competing phases of other formulas, and is taken as level with them for the chemical potentials, which is a convention: setting them by the host and some of those phases could move a heat by many times that much.", "With the Mg on In, relaxing moves the nearest atoms: 3 As by 0.08 Å inwards on average; 1 Se by 0.02 Å outwards. The Mg ends 0.13 Å off the site, and as nearest neighbours has 3 As at 2.62 Å and 1 Se at 2.64 Å. By the cell's stress and the host's bulk modulus, each atom of Mg would shrink the crystal by 13.2 Å³, or 45% of a mean atom's volume. For the fixed cell's strain, 0.01 eV has been taken off its energy there. This state has no moments, and no run started with one on the solute.", "On Se the Mg would change the volume by −11.8 Å³, and has 4 In at 2.65 Å. On As1 it would change the volume by −1.0 Å³, and has 4 In at 2.65 Å. On As2 it would change the volume by −2.4 Å³, and has 4 In at 2.65 Å.", "No site between the atoms was calculated. Each cell was relaxed again after the Mg had been pushed 0.3 Å off its place, so that no symmetry could hold it. That gained no more than 0.02 eV. A lower form may still have been missed. Zero-point motion and the entropy of vibrations are left out."]}, "run_times": {"this_property": ["Choice of a supercell: 2 s on 16 vCPUs (AMD EPYC).", "r²SCAN+rVV10 single point (8 atoms, 720 k-points): 4 s on one H100 GPU.", "r²SCAN+rVV10 single point, 6 runs: from 61 s (8 atoms, 720 k-points) to 8.2 min (48 atoms, 120 k-points) on 16 vCPUs, summing to 24 min.", "r²SCAN+rVV10 relaxation in a fixed cell, 12 runs (48 atoms, 12 k-points): from 42 s (6 steps) to 3.4 min (7 steps) on 16 vCPUs, summing to 21 min.", "Together these used 12 vCPU-hours and 4 s of an H100.", "Its runs, timed or not, include those on the perfect crystal, but not any shared ones behind its elements' energies and its competing phases."]}}